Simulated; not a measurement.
{"formula": "ScTaB4", "space_group": "Immm", "property": "plasma frequency and Fermi velocity", "method": {"name": "r²SCAN", "program": "The DFT code and BoltzTraP2 26.3.1", "known_error": "In our tests on 28 metals, its plasma frequencies missed the measured ones by 13% in the median and were mostly too high, most of all in the magnets Fe and FeSn, at 1.7 and 2.6 times the measured."}, "notes": ["BoltzTraP2 interpolated the bands from 4017 irreducible k-points. The sums over the Fermi surface are at 300 K, without spin–orbit coupling. The plasma frequency is Drude's, unscreened. All electrons are taken to have one mean free path λ, which isn't calculated. Correlations that make electrons heavier are left out."], "values": {"plasma_frequency_eV": 4.53, "rms_fermi_velocity_1e5_m_per_s": 8.08, "resistivity_times_mean_free_path_1e-16_ohm_m2": 20.1, "lowest_plasma_frequency_eV": 4.44, "highest_plasma_frequency_eV": 4.64, "resistivity_times_mean_free_path_along_best_axis_1e-16_ohm_m2": 19.4, "resistivity_times_mean_free_path_along_worst_axis_1e-16_ohm_m2": 21.4}, "structure": {"cell": {"a": 3.092, "b": 5.355, "c": 6.784}, "sites": [["Sc", "2a", 0, 0, 0], ["Ta", "2c", 0.5, 0.5, 0], ["B", "8l", 0, 0.3345, 0.2513]], "relaxed_in": "r²SCAN", "starting_structure": "a calculated one, made by putting other elements into a structure from the Materials Project or the Crystallography Open Database and relaxing it with the learned potential PET-OMat"}, "ground_state": {"method": "r²SCAN", "program": "dft", "energy_above_hull_meV_per_atom": 0, "magnetic_order": "none"}, "notes_on_the_results": {"notes": ["The plasma frequency is 4.64 eV along b, 4.51 along a and 4.44 along c, with a root mean square of 4.53. On their own k-mesh, these sums have 0.11 states per eV and atom at the Fermi level.", "The resistivity times λ is 19.4 × 10⁻¹⁶ Ω m² along a, 19.7 along b and 21.4 along c, with a harmonic mean of 20.1."]}, "run_times": {"this_property": ["r²SCAN single point with band energies, 4 runs (6 atoms, 864 k-points): from 10 s to 19 s (both of those: bands at 320 k-points) on 4 vCPUs (AMD EPYC), summing to 52 s.", "r²SCAN single point with band energies, 4 runs (6 atoms, 864 k-points): from 7 s (bands at 578 k-points) to 13 s (bands at 1,408 k-points) on 16 vCPUs (AMD EPYC), summing to 40 s.", "BoltzTraP2, band interpolation and Boltzmann transport, 3 runs (6 atoms, 2 bands): from 8 s (200 irreducible k-points) to 14 s (1,408 irreducible k-points) on 4 vCPUs (AMD EPYC), summing to 30 s.", "BoltzTraP2, band interpolation and Boltzmann transport (6 atoms, 2 bands, 4,017 irreducible k-points): 54 s on 32 vCPUs (AMD EPYC).", "Together these used 45 vCPU-minutes."]}}